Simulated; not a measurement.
{"formula": "C6H7Br2N", "space_group": "P2_1/c", "property": "orbital make-up of the electronic states", "method": {"name": "r²SCAN+rVV10, with Löwdin's projections of the states", "program": "our DFT code", "known_error": "In our tests on 61 crystals, our DFT code and VASP agreed within 0.05 eV on a centre and 1 point on a share nine times in ten, but another choice of orbitals often changes a share by 10 to 60% of itself, and typically moves a centre by 0.1 eV, or by 0.3 for an early metal's d and 0.7 for a metal's p."}, "notes": ["Our DFT code projects the states on free atoms' orbitals, made orthogonal by Löwdin's method, and our own script averages over energy, so counts and shares are approximate.", "A shell's centre is the mean energy of the middle 80% of its filled states, over all its element's atoms, and its marks are the means around their 10% and 90% points. Its count includes its share of the bonds, so a formally empty shell has one too.", "Energies are from the valence-band top, and states are counted down to −12 eV. A shell may have gaps between its marks, so its centre is a mean and needn't be a level. Weight in a distant band can pull a mark far out, and the centre too.", "The shares of the highest filled and the lowest empty state are means over any states that are degenerate with them. Those within 0.3 eV can differ, since a flatter band nearby can outweigh that state.", "The rest of the states lies in shells that aren't named, such as most elements' outer s, or in no orbital, as between the atoms.", "These states are calculated without spin–orbit coupling, which would split Br 4p.", "The remaining notes are on the crystal's structure and ground state.", "In a crystal of molecules, the gap in r²SCAN+rVV10 was typically 35 to 45% narrower than by G₀W₀ in our tests."], "caution": "Some of these results are doubtful; see the notes after them.", "structure": {"cell": {"a": 7.825, "b": 13.206, "c": 7.578, "beta": 103.05}, "sites": [["C", "4e", 0.0112, 0.1372, 0.2764], ["C", "4e", 0.1176, 0.6908, 0.8159], ["C", "4e", 0.1306, 0.7035, 0.3249], ["C", "4e", 0.2519, 0.631, 0.9133], ["C", "4e", 0.28, 0.6616, 0.4339], ["C", "4e", 0.3977, 0.6767, 0.0206], ["H", "4e", 0.0006, 0.6561, 0.734], ["H", "4e", 0.0376, 0.5634, 0.1937], ["H", "4e", 0.0896, 0.1723, 0.3977], ["H", "4e", 0.246, 0.5492, 0.909], ["H", "4e", 0.3033, 0.5807, 0.4484], ["H", "4e", 0.5139, 0.6854, 0.6116], ["H", "4e", 0.5067, 0.6354, 0.102], ["N", "4e", 0.4066, 0.722, 0.527], ["Br", "4e", 0.1786, 0.1084, 0.1206], ["Br", "4e", 0.3221, 0.0788, 0.7177]], "relaxed_in": "r²SCAN+rVV10", "starting_structure": "a measured one from the Crystallography Open Database"}, "values": {"filled_shells": {"C 2p": {"electrons_per_atom": 2.8, "centre_eV": -5.37, "lower_mark_eV": -9.7, "upper_mark_eV": -2.0}, "H 1s": {"electrons_per_atom": 0.6, "centre_eV": -6.26, "lower_mark_eV": -10.4, "upper_mark_eV": -3.6}, "N 2p": {"electrons_per_atom": 3.2, "centre_eV": -6.78, "lower_mark_eV": -10.6, "upper_mark_eV": -2.8}, "Br 4p": {"electrons_per_atom": 5.4, "centre_eV": -0.89, "lower_mark_eV": -3.6, "upper_mark_eV": -0.1}}, "shares_within_0.3_eV_of_the_valence_band_top_percent": {"Br 4p": 93, "C 2p": 5, "N 2p": 1, "the rest": 2}, "shares_within_0.3_eV_of_the_conduction_band_bottom_percent": {"C 2p": 71, "N 2p": 20, "Br 4p": 5, "the rest": 4}, "shares_of_the_highest_filled_state_percent": {"Br 4p": 90, "C 2p": 8, "the rest": 1}, "shares_of_the_lowest_empty_state_percent": {"C 2p": 72, "N 2p": 19, "Br 4p": 4, "the rest": 5}}, "ground_state": {"method": "r²SCAN+rVV10", "program": "our DFT code", "energy_above_hull_meV_per_atom": 179, "magnetic_order": "none"}, "notes_on_the_results": {"notes": ["What a shell has below the lowest energy that is counted, as in the 2s bands of N, O and F, is left out, so its count can be short. That limit may run through a band here, so the marks and centres of H 1s and N 2p may depend on it."]}, "run_times": {"this_property": ["Our DFT code, r²SCAN+rVV10 single point with density of states (64 atoms, 48 k-points, 320-point k-mesh for the density of states): 1.9 min on 16 vCPUs (AMD EPYC)."]}}